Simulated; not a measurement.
{"formula": "CrUS4", "space_group": "P2/m", "property": "refractive index and optical absorption", "method": {"name": "r²SCAN+rVV10 by independent particles, moved to HSE06's gap, without excitons, local fields, phonons or spin–orbit coupling", "program": "dft", "known_error": "We have no test on magnets, and in our tests on 54 other crystals with direct gaps over 1.2 eV, it missed the refractive index measured below the gap by 3% on average."}, "notes": ["Spin–orbit coupling, which is left out, splits a partly filled f shell, and may change the gap and this spectrum markedly.", "HSE06 can open a false gap in a magnetic chalcogenide, pnictide or intermetallic compound of V, Cr, Fe, Co or Ni that is really a metal, or make a real gap far too wide: in one of our tests three times the measured one.", "The onsets share the error of HSE06's gap. We have no test on such magnets, and in our tests on four magnetic dioxides of actinides HSE06 missed the measured gap by 0.3 eV on average.", "Coordinates of k are in the reciprocal axes of the conventional cell.", "The remaining notes are on the crystal's structure and ground state.", "A partly filled 5f shell has several states in r²SCAN, and a calculation can end in one that is up to 0.1 eV per atom above the lowest, with another gap and another ranking of the magnetic orders.", "The ground state's moments on uranium are the spins alone, without the orbital moments that spin–orbit coupling brings. The real moments on uranium, and their order, may be quite different, or they may vanish.", "r²SCAN puts the filled 5f levels of uranium too high and the empty ones too low, so the real gap may be much wider than r²SCAN's.", "With spin–orbit coupling a gap in r²SCAN+rVV10 is usually too narrow, so it needn't be nearer the real one than the gap without.", "r²SCAN+rVV10 can choose the wrong magnetic order, or give one to a crystal that really has none."], "caution": "Some of these results are doubtful; see the notes after them.", "values": {"refractive_index_at_long_wavelengths": 2.75, "electronic_permittivity": 7.54, "refractive_index_at_589_nm": 3.07, "refractive_index_at_589_nm_by_polarisation": {"nearly perpendicular to the ab plane": 2.61, "along b": 3.26, "at 3° from a": 3.3}, "birefringence_at_long_wavelengths": 0.487, "birefringence_at_589_nm": 0.686, "abbe_number": null, "onset_of_direct_absorption_at_1_per_μm_eV": 2.4, "onset_above_band_gap_eV": 0.78, "onset_of_direct_absorption_at_10_per_μm_eV": 2.6, "direct_absorption_at_589_nm_per_μm": 0.28, "efficiency_of_an_ideal_solar_cell_0.5_μm_thick_by_direct_absorption_percent": 12.2}, "structure": {"cell": {"a": 6.159, "b": 3.766, "c": 5.809, "beta": 89.54}, "sites": [["Cr", "1a", 0, 0, 0], ["U", "1e", 0.5, 0.5, 0], ["S", "2m", 0.3113, 0, 0.2484], ["S", "2n", 0.1452, 0.5, 0.7703]], "relaxed_in": "r²SCAN+rVV10", "starting_structure": "a calculated one from the Alexandria database"}, "ground_state": {"method": "r²SCAN+rVV10", "program": "dft", "energy_above_hull_meV_per_atom": 75, "magnetic_order": "ferromagnetic", "kind_of_order_is_decided_in_this_method": false}, "notes_on_the_results": {"notes": ["Every transition is moved up by 1.10 eV, which makes the least direct gap 1.86 eV, as in HSE06. The band gap in HSE06 is 1.62 eV, and without phonons nothing is absorbed between the two.", "The transition across r²SCAN+rVV10's least direct gap, at the zone-boundary point k = (0, 0.5, 0), is forbidden or nearly so: its Kane energy 2|p|²/m is under 0.01 eV. The first transition at that point whose mean Kane energy is 1 eV or more lies 2.25 eV higher.", "Direct absorption that is under 1 per μm, but can still matter in a thick piece, begins at the least direct gap of 1.86 eV.", "Some polarisation reaches 1 per μm at 2.33 eV, and at 2.48 eV all of them do, a spread of 0.15 eV. The first polarisation lies at 26° from a and the last at 18° from c, 82° apart.", "Up to 9 eV, the mean ε₂, smoothed by 0.1 eV, has a peak of 10 at 4.2 eV.", "Light of 589 nm lies above the direct gap, so the index there is the real part of a complex one, which we haven't tested and which can change fast with the wavelength. The mean index rises by 0.5241 from 656 to 486 nm, for an Abbe number of 4.0, which doesn't count, since the crystal absorbs at or near those wavelengths.", "Sunlight (AM1.5G) offers 24.7 mA/cm² above the band gap of 1.62 eV, of which a film 500 nm thick on a mirror, with no reflection at its front, absorbs 10.2 by direct transitions. With only the radiative loss of a perfect absorber with that gap, a film's efficiency would be 12.2%. That is as uncertain as the absorption near the edge.", "The shift exceeds the gap that it corrects, so the strength of the absorption near the edge is uncertain. Where that absorption is strong, the index is uncertain too, even at long wavelengths. In a magnet one shift for all transitions is crude, and those within an ion's own shell, which colour many such crystals, are missing. Local fields would lower the index and the absorption most for light polarised perpendicular to its layers. In our tests on four layered semiconductors, that index less the one within the layers was 0.2 to 0.6 too high, so a large birefringence may be half the real one, and a small one many times too small or of the wrong sign. With uranium, spin–orbit coupling could lower the edge by anything from almost nothing to about 1.2 eV, and no value from this spectrum is corrected for that. If p, d or f levels of uranium form a band edge, spin–orbit coupling mixes them, which can brighten a weak or forbidden transition, though not one that parity forbids, and can shrink the spread between polarisations. r²SCAN+rVV10 misplaces the f levels of uranium, so the transitions from or to them are unreliable.", "The remaining notes are on the crystal's structure and ground state.", "The magnetic order is undecided, since the lowest states are too close to rank with confidence."]}, "run_times": {"this_property": ["HSE06 single point with band energies, 2 runs (6 atoms, 54 k-points, bands at 8 k-points, spin-polarised): 2.6 to 3.0 min each on 16 vCPUs (Intel Xeon).", "PBEsol+U single point, 6 runs (6 atoms, 24 k-points, spin-polarised): 8 to 18 s each on 4 vCPUs (Intel Xeon), summing to 79 s.", "PBEsol+U search for the lowest filling of the orbitals (6 atoms, 24 k-points, spin-polarised, light settings): 17 s on 4 vCPUs (Intel Xeon).", "r²SCAN+rVV10 single point with independent-particle optics, 2 runs (6 atoms, 288 k-points, spin-polarised): 34 s (1 k-point for the optics, 27 empty bands) and 5.0 min (43 empty bands, k·p interpolation between the k-points) on 16 vCPUs (Intel Xeon).", "Together these used 3.1 vCPU-hours."]}}